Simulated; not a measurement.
{"formula": "CaFeCoC2", "space_group": "I-4m2", "property": "relaxed structure and formation energy", "method": {"name": "r²SCAN", "program": "dft", "known_error": "On alloys and other crystals with few anions or none in our tests, it missed measured formation enthalpies by 0.05 eV per atom and volumes by 1.5% on average. Its competing phases and elements may have used any of our builds. Put on one zero, their energies agreed within 0.13 meV per atom in nine of ten, but about one magnetic run in fifty ended in another state."}, "notes": ["A learned potential took the relaxation's first steps, and DFT finished it. No distortion of lower symmetry was looked for, except any that an order of spins or orbitals brings, so the crystal may be unstable against one.", "The hull is built from a list of measured and predicted phases of these elements, in the same method. Most of those were relaxed by a learned potential and then loosely by DFT, which in a few left the potential's cell as it was.", "In our tests the cohesive energies of 22 transition metals missed by 0.4 eV per atom on average, and a compound carries its elements' errors in proportion.", "The states at the Fermi level are averaged over about 0.1 eV.", "Our list of phases has no other structure of this formula, so none was compared.", "r²SCAN puts the magnetic metals Cr, Fe and Co too low in energy beside many of their compounds, so one that has been made can seem unstable, most of all where that element is among its competing phases. In our tests, the formation energies of CoSb, Co₂P, Zr₂Co, HfCo₂, FeGe, FeSi and Cr₃Si lay about 0.1 to 0.2 eV per atom above measured ones, but those of Pt's alloys with Cr or Fe (CrPt₃, FePt, FePt₃ and Fe₃Pt) lay about as far below."], "values": {"formation_energy_eV_per_atom": -0.014, "energy_above_hull_meV_per_atom": 213, "cohesive_energy_eV_per_atom": 5.35, "band_gap_eV": 0.0, "states_at_fermi_level_per_eV_per_atom": 0.4, "unenhanced_sommerfeld_coefficient_mJ_per_K2_per_mol_of_atoms": 0.95, "density_g_per_cm3": 5.17, "volume_Å3_per_atom": 11.5, "magnetic_order": "none", "dimensions_of_bonding": 3, "is_polar": false, "nearest_neighbours_Å": {"Co–C": 1.9, "Fe–C": 1.9, "Ca–C": 2.91}, "neighbours": {"Ca": "8 C at 2.91 Å, 4 Fe at 3.02 Å and 4 Co at 3.02 Å [CaC₈ cube; 2 more C at 3.35 Å]", "Fe": "4 C at 1.90 Å, 4 Co at 2.40 Å and 4 Ca at 3.02 Å [FeC₄ tetrahedron, angles 102 to 127°]", "Co": "4 C at 1.90 Å, 4 Fe at 2.40 Å and 4 Ca at 3.02 Å [CoC₄ tetrahedron, angles 102 to 127°]", "C": "2 Fe at 1.90 Å, 2 Co at 1.90 Å and 4 Ca at 2.91 Å"}, "shortest_distances_of_other_pairs_Å": {"Ca–Ca": 3.4, "Fe–Fe": 3.4, "Co–Co": 3.4}, "lowest_mixture_of_other_formulas": [{"formula": "Ca2C3", "space_group": "C2/m", "share_of_atoms": 0.5, "formation_energy_eV_per_atom": -0.28, "structure_is_from": "our own calculations"}, {"formula": "FeCo", "space_group": "Pm-3m", "share_of_atoms": 0.4, "formation_energy_eV_per_atom": -0.219, "structure_is_from": "the Materials Project"}, {"formula": "C", "share_of_atoms": 0.1}], "energy_above_that_mixture_meV_per_atom": 213}, "structure": {"cell": {"a": 3.397, "c": 9.965}, "sites": [["Ca", "2a", 0, 0, 0], ["Fe", "2c", 0, 0.5, 0.25], ["Co", "2d", 0, 0.5, 0.75], ["C", "4e", 0, 0, 0.3359]], "relaxed_in": "r²SCAN", "before_relaxation": {"source": "a calculated one from the Alexandria database", "space_group": "I-4m2", "cell": {"a": 3.425, "c": 10.008}, "sites": [["Ca", "2a", 0, 0, 0], ["Fe", "2c", 0, 0.5, 0.25], ["Co", "2d", 0, 0.5, 0.75], ["C", "4e", 0, 0, 0.3369]]}}, "notes_on_the_results": {"notes": ["Through its 8 C, Ca shares faces with 4 Ca, edges with 4 Ca, 4 Fe and 4 Co, and corners with 8 Fe and 8 Co. Through its 4 C, Fe shares edges with 4 Ca and 4 Co, and corners with 8 Ca and 4 Fe (Fe–C–Fe 127°). Through its 4 C, Co shares edges with 4 Ca and 4 Fe, and corners with 8 Ca and 4 Co (Co–C–Co 127°).", "The formation energy is relative to fcc Ca, ferromagnetic bcc Fe, ferromagnetic fcc Co (lower in r²SCAN than its usual form) and graphite.", "No lower state came from starting with parallel or opposed spins. The first, coarse run had moments, which died in the relaxation."]}, "run_times": {"relaxation_and_ground_state": ["The learned potential PET-OMat, first guess at the structure, which DFT may not use (5 atoms): 6 s on 4 vCPUs (Intel Xeon).", "r²SCAN single point, 21 runs: from 7 s (5 atoms, 147 k-points, spin-polarised) to 66 s (10 atoms, 400 k-points, spin-polarised, light settings) on 4 vCPUs (AMD EPYC), summing to 7.2 min.", "r²SCAN single point, 6 runs (spin-polarised, light settings): from 12 s (10 atoms, 400 k-points) to 38 s (20 atoms, 256 k-points) on 16 vCPUs (AMD EPYC), summing to 2.2 min.", "r²SCAN relaxation, 4 runs (5 atoms, spin-polarised): from 23 s (800 k-points, 5 steps) to 38 s (576 k-points, 6 steps) on 4 vCPUs (AMD EPYC), summing to 2.0 min.", "r²SCAN relaxation, 2 runs (10 atoms, 288 k-points, spin-polarised, 8 steps): 27 to 39 s each on 16 vCPUs (AMD EPYC).", "r²SCAN single point, 2 runs (5 atoms, spin-polarised, light settings): 36 s (800 k-points) and 36 s (784 k-points) on 4 vCPUs (AMD EPYC).", "r²SCAN single point with band energies (5 atoms, 800 k-points, bands at 348 k-points): 16 s on 4 vCPUs (AMD EPYC).", "Together these used 96 vCPU-minutes."]}}